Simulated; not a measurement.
{"formula": "MnCu3", "space_group": "Pm-3m", "property": "dilute substitutional solute", "of": {"solute": "Cr"}, "method": {"name": "r²SCAN supercell, relaxed in a fixed cell and corrected for its strain", "program": "dft", "known_error": "In pure non-magnetic metals, plain r²SCAN missed 22 measured heats of solution by 0.13 eV on average and up to 0.5, 32 changes of volume by 0.6 Å³ and up to 3.8, with transition metals' the worst, and 18 bindings with a vacancy by 0.07 eV and up to 0.2, and all three heats at saturation were 0.3 to 0.7 eV too high; no compound was checked; no magnet was checked in this functional."}, "notes": ["One atom of Cr took the place of one of Cu or Mn in an antiferromagnetic supercell of 64 atoms that repeats every 10.3 Å, and the atoms were relaxed in the fixed cell. Each of three unlike sites was calculated.", "No site between the atoms was calculated. Each relaxation kept its starting symmetry, so a lower form with less would have been missed. Zero-point motion and the entropy of vibrations are left out.", "The remaining notes are on the crystal's structure and ground state.", "r²SCAN can give a metal moments that are too large, or that the real one lacks, and can choose the wrong order."], "caution": "The crystal's structure or ground state is in some doubt; see the notes after the results.", "structure": {"cell": {"a": 3.673}, "sites": [["Mn", "1a", 0, 0, 0], ["Cu", "3c", 0, 0.5, 0.5]], "relaxed_in": "r²SCAN", "starting_structure": "an ordered model of a disordered alloy, made by putting other elements into a structure from the Materials Project or the Crystallography Open Database and relaxing it with the learned potential PET-OMat"}, "values": {"replaces": "Cu", "heat_of_solution_from_its_element_eV": 0.0, "chemical_potential_of_the_replaced_atom_for_that_heat_from_its_element_eV": 0.0, "heat_of_solution_at_saturation_eV": 0.0, "change_of_volume_Å3_per_solute_atom": 1.2, "solute_moment_μB": 3.1}, "ground_state": {"method": "r²SCAN", "program": "dft", "energy_above_hull_meV_per_atom": 51, "magnetic_order": "antiferromagnetic"}, "notes_on_the_results": {"notes": ["Its heat of solution on Cu is 0.00 eV, counted from antiferromagnetic bcc Cr (space group Im-3m). That is for the growth of the host that favours the solute most, with a chemical potential, counted from the element at 0 K, of 0.00 eV for Cu, in equilibrium with solid Mn₂Cu from our own calculations. It would be 0.49 eV on Cu and 0.53 eV on Mn, in the growth that favours each. None of the compounds of Cr that were calculated would form first in that growth, so the heat at saturation is the same. With little or no cost even then, it may dissolve far beyond the dilute limit, or form a compound that isn't listed. The host lies 51 meV per atom above its competing phases, which set the chemical potentials. Its own atoms' are on average that much higher, and one element's may be several times that, which would shift the heats. r²SCAN puts the magnetic metal Cr too low in energy beside many of its compounds, so a heat that is counted from it may be some tenths of an eV too high, above all where the solute loses its moment.", "Relaxing moves the nearest atoms: 4 Mn by 0.02 Å inwards on average; 8 Cu by 0.04 Å outwards on average. By the cell's stress and the host's bulk modulus, each atom of Cr would swell the crystal by 1.2 Å³, or 10% of a mean atom's volume. The Cr has a moment of 3.09 μB. A real solute's may fluctuate or be screened, which this calculation can't show, and its size and heat depend on it. The cell has a net moment of 3.47 μB, along the solute's.", "The remaining notes are on the crystal's structure and ground state.", "Another structure of this formula, one from the Materials Project in space group P6_3/mmc, lies 16 meV per atom below the crystal.", "In its magnetic order, a distortion strains the crystal by up to 1.4%, which is averaged out in the structure that is given."]}, "run_times": {"this_property": ["Choice of a supercell: 2 s on 16 vCPUs (AMD EPYC).", "r²SCAN single point, 12 runs (spin-polarised): from 12 s (8 atoms, 1,600 k-points) to 9.6 min (64 atoms, 200 k-points) on 16 vCPUs (AMD EPYC), summing to 24 min.", "r²SCAN relaxation in a fixed cell, 7 runs (64 atoms, 3×3×3 k-mesh, spin-polarised): from 53 s (4 steps) to 4.1 min (6 steps) on 16 vCPUs (AMD EPYC), summing to 13 min.", "Together these used 9.9 vCPU-hours.", "Its runs, timed or not, include those on the perfect crystal, but not any shared ones behind its elements' energies and its competing phases."]}}